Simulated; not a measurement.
{"formula": "La3Ni4Ga4", "space_group": "I-43m", "property": "optical response and colour of a metal", "method": {"name": "r²SCAN", "program": "dft", "known_error": "In our tests on 21 metals, its reflectance near 633 nm missed the measured one by 4 percentage points in the median, but by 19 to 28 in copper, TiN and AuAl₂, and in an earlier test by 38 in VN."}, "notes": ["The spectrum is that of independent particles, without local fields or spin–orbit coupling. The free electrons' damping isn't calculated, but taken as 0.1 eV. The transitions between bands are smeared by 0.1 eV, and their lifetimes, which would smooth peaks and dips, are left out.", "A reflectance is a flat surface's at normal incidence, and the colour is that of its mirror reflection in daylight. They and ε are means over polarisations. The film is free-standing and has that mean ε, and the sunlight is AM1.5G. The sphere is far smaller than the wavelength, and a value for a range is a mean over photon energy.", "These are the figures of the magnetic order that is given, and can change much with that order. The plasma energy and colour can be far off if the moments are false. r²SCAN misplaces the f levels of La, so the transitions from or to them are unreliable.", "The lowest plasmon is taken as the first energy at which ε₁ rises through zero with an ε₂ under 2, or under 5 if that zero is sharp. The strongest peak of energy loss can lie far higher. Over 8 eV ε₁ often grazes zero, so the plasmon can be many eV wide, and another zero could have counted. Its energy hasn't been tested against measurement."], "caution": "The crystal's structure or ground state is in some doubt; see the notes after the results.", "values": {"unscreened_plasma_energy_of_free_electrons_eV": 2.43, "lowest_plasmon_eV": 13.27, "interband_onset_eV": null, "reflectance_percent": {"450 nm": 50, "550 nm": 56, "633 nm": 56, "650 nm": 56}, "permittivity_at_633_nm": {"ε1": -0.2, "ε2": 24}, "interband_ε2": {"0.5 eV": 54, "0.75 eV": 35, "1 eV": 25, "1.25 eV": 30, "1.5 eV": 36, "2 eV": 23, "3 eV": 14, "5 eV": 7.6}, "plasmonic_quality_−ε1/ε2_at_633_nm": 0.01, "colour_CIELAB": {"L*": 79, "a*": -1, "b*": 5, "C*": 5}, "sunlight_absorbed_by_an_opaque_piece_percent": 44, "daylight_through_a_10_nm_film_percent": 22, "absorption_of_a_small_sphere_in_water_um2_per_um3": {"400 to 700 nm": 16, "700 to 1350 nm": 4.2}, "mean_interband_ε2_from_800_to_2500_nm": 34}, "structure": {"cell": {"a": 7.469}, "sites": [["La", "6b", 0, 0.5, 0.5], ["Ni", "8c", 0.1204, 0.1204, 0.1204], ["Ga", "8c", 0.3031, 0.3031, 0.3031]], "relaxed_in": "r²SCAN", "starting_structure": "a calculated one from the Alexandria database"}, "ground_state": {"method": "r²SCAN", "program": "dft", "energy_above_hull_meV_per_atom": 23, "magnetic_order": "ferromagnetic"}, "notes_on_the_results": {"notes": ["The mean ε₁ first rises through zero at 0.40 eV, but with an ε₂ of 64 that is too damped to count as a plasmon. The lowest zero that is sharp, or has little loss, is the plasmon at 13.27 eV.", "Up to 8 eV, the mean ε₂ of the transitions between bands has a local peak of 37 at 1.4 eV. It is already over 1 at 0.3 eV, the lowest energy that is looked at, so no onset is given. A clear window, in which it stays under 1 just above the plasmon, is looked for only where the plasmon lies under 5 eV.", "Between 0.5 and 5 eV, a small sphere of it in water absorbs with its most prominent peak at 3.32 eV, where its cross-section for each volume is 33 μm² per μm³ and ε is −0.79 + 10i. By 5 eV that cross-section has risen further, to 70. The sphere's plasmon needs ε₁ near −3.5 and a small ε₂.", "The remaining notes are on the crystal's structure and ground state.", "DFT often gives a metal weak moments that the real one lacks, so this one's may not be real."]}, "run_times": {"this_property": ["r²SCAN single point with independent-particle optics (11 atoms, 8×8×8 k-mesh, 198 bands, k·p interpolation between the k-points, spin-polarised): 3.6 min on 4 vCPUs (AMD EPYC)."]}}